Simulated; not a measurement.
{"formula": "U2Fe12P7", "space_group": "P-6", "property": "relaxed structure and formation energy", "method": {"name": "r²SCAN", "program": "dft", "known_error": "On compounds of Pa to Cm in our tests, with or without rVV10, it missed over 50 measured formation enthalpies by 0.07 to 0.08 eV per atom and 147 volumes by 2.2% on average. Its competing phases and elements may have used any of our builds. Put on one zero, their energies agreed within 0.13 meV per atom in nine of ten, but about one magnetic run in fifty ended in another state."}, "notes": ["A learned potential took the relaxation's first steps, and DFT finished it. No distortion of lower symmetry was looked for, except any that an order of spins or orbitals brings, so the crystal may be unstable against one.", "The values with spin–orbit coupling rest on a further run, with no atom moved and the spins started along c. All the others leave it out. With Pa to Cm we haven't tested the coupling's effect on the formation energy against measurement, and it can differ much between functionals and between programs.", "The hull is built from a list of measured and predicted phases of these elements, in the same method. Most of those were relaxed by a learned potential and then loosely by DFT, which in a few left the potential's cell as it was.", "In our tests the cohesive energies of 22 transition metals missed by 0.4 eV per atom on average, and a compound carries its elements' errors in proportion.", "In our tests the cohesive energies of Th to Cm missed by up to 1 eV per atom.", "The states at the Fermi level are averaged over about 0.1 eV.", "A label such as U1 counts that element's sites, in the structure's order.", "Our list of phases has no other structure of this formula, so none was compared.", "r²SCAN puts the magnetic metals Cr, Fe and Co too low in energy beside many of their compounds, so one that has been made can seem unstable, most of all where that element is among its competing phases. In our tests, the formation energies of CoSb, Co₂P, Zr₂Co, HfCo₂, FeGe, FeSi and Cr₃Si lay about 0.1 to 0.2 eV per atom above measured ones, but those of Pt's alloys with Cr or Fe (CrPt₃, FePt, FePt₃ and Fe₃Pt) lay about as far below.", "A partly filled 5f shell has several states in r²SCAN, and a calculation can end in one that is up to 0.1 eV per atom above the lowest, with another gap and another ranking of the magnetic orders. In our tests, r²SCAN's volumes for metals with moments on uranium ran from 4% too small to 7% too large.", "The moments on uranium are the spins alone, without the orbital moment, which opposes the spin and is usually as large or larger. The real moments on uranium, and their order, may be quite different, and in many such metals they vanish.", "Uranium has no stable isotope, so this crystal is radioactive.", "DFT can miss strong correlation in the 5f bands of uranium, so the real states at the Fermi level may be quite different.", "r²SCAN can give a metal moments that are too large, or that the real one lacks, and can choose the wrong order."], "caution": "Some of these results are doubtful; see the notes after them.", "values": {"formation_energy_eV_per_atom": -0.49, "energy_above_hull_meV_per_atom": 13, "cohesive_energy_eV_per_atom": 4.8, "band_gap_eV": 0.0, "states_at_fermi_level_per_eV_per_atom": 0.33, "unenhanced_sommerfeld_coefficient_mJ_per_K2_per_mol_of_atoms": 0.78, "density_g_per_cm3": 8.89, "volume_Å3_per_atom": 12.12, "magnetic_order": "ferrimagnetic", "kind_of_order_is_decided_in_this_method": false, "net_moment_μB_per_formula_unit": 3.29, "formation_energy_with_spin_orbit_eV_per_atom": -0.501, "band_gap_with_spin_orbit_eV": 0.0, "states_at_fermi_level_with_spin_orbit_per_eV_per_atom": 0.32, "dimensions_of_bonding": 3, "is_polar": false, "nearest_neighbours_Å": {"Fe–P": 2.15, "U–P": 2.87}, "neighbours": {"U1 and U2": "6 P at 2.87 Å, 12 Fe at 2.90 to 3.48 Å and 2 U at 3.64 Å [UP₆ trigonal prism; 3 more P at 3.63 to 3.73 Å]", "Fe1": "4 P (1 at 2.22, 1 at 2.26 and 2 at 2.33 Å), 5 Fe (1 at 2.46, 2 at 2.67 and 2 at 2.76 Å) and 3 U (2 at 2.90 and 1 at 3.24 Å) [FeP₄ tetrahedron, angles 102 to 118°]", "Fe2": "4 P (1 at 2.15, 1 at 2.19 and 2 at 2.25 Å), 7 Fe at 2.46 to 2.69 Å and 1 U at 3.04 Å [FeP₄ tetrahedron, angles 99 to 114°]", "Fe3": "4 P (1 at 2.23, 2 at 2.26 and 1 at 2.29 Å), 5 Fe (2 at 2.60, 1 at 2.64 and 2 at 2.67 Å) and 3 U (2 at 2.93 and 1 at 3.14 Å) [FeP₄ tetrahedron, angles 107 to 117°]", "Fe4": "5 P (1 at 2.28, 2 at 2.50 and 2 at 2.53 Å) and 7 Fe at 2.64 to 2.76 Å", "P1": "9 Fe (3 at 2.15 and 6 at 2.50 Å) [PFe₉ tricapped trigonal prism]", "P2": "7 Fe at 2.19 to 2.53 Å and 2 U at 2.87 Å", "P3": "7 Fe at 2.23 to 2.33 Å and 2 U at 2.87 Å"}, "lowest_mixture_of_other_formulas": [{"formula": "Fe3P", "space_group": "I-4", "share_of_atoms": 0.476, "formation_energy_eV_per_atom": -0.264, "structure_is_from": "the Materials Project"}, {"formula": "UFe2P2", "space_group": "I4/mmm", "share_of_atoms": 0.476, "formation_energy_eV_per_atom": -0.747, "structure_is_from": "the Materials Project"}, {"formula": "FeP", "space_group": "Pnma", "share_of_atoms": 0.048, "formation_energy_eV_per_atom": -0.45, "structure_is_from": "the Materials Project"}], "energy_above_that_mixture_meV_per_atom": 13}, "structure": {"cell": {"a": 8.986, "c": 3.639}, "sites": [["U", "1a", 0, 0, 0], ["U", "1d", "1/3", "2/3", 0.5], ["Fe", "3j", 0.0992, 0.4, 0], ["Fe", "3j", 0.3907, 0.2077, 0], ["Fe", "3k", 0.0496, 0.7735, 0.5], ["Fe", "3k", 0.5475, 0.1131, 0.5], ["P", "1e", "2/3", "1/3", 0], ["P", "3j", 0.0732, 0.6377, 0], ["P", "3k", 0.2667, 0.0439, 0.5]], "relaxed_in": "r²SCAN", "before_relaxation": {"source": "a calculated one from the Materials Project", "space_group": "P-6", "cell": {"a": 8.979, "c": 3.635}, "sites": [["U", "1a", 0, 0, 0], ["U", "1d", "1/3", "2/3", 0.5], ["Fe", "3j", 0.0993, 0.4001, 0], ["Fe", "3j", 0.3903, 0.2076, 0], ["Fe", "3k", 0.0496, 0.7735, 0.5], ["Fe", "3k", 0.5473, 0.113, 0.5], ["P", "1e", "2/3", "1/3", 0], ["P", "3j", 0.0734, 0.6376, 0], ["P", "3k", 0.2666, 0.0439, 0.5]]}}, "notes_on_the_results": {"notes": ["Through its 6 P, each U shares faces with 2 U, edges with 12 Fe, and corners with 18 Fe. Through their 4 P, Fe1 and Fe3 each share edges with 3 U and 5 Fe, and corners with 2 U and 14 Fe (Fe–P–Fe 102 to 146°). Through its 4 P, Fe2 shares edges with 1 U and 7 Fe, and corners with 4 U and 12 Fe (Fe–P–Fe 108 to 146°). Through its 5 P, Fe4 shares edges with 1 U and 11 Fe, and corners with 4 U and 12 Fe (Fe–P–Fe 114 to 140°).", "The formation energy is relative to α-U, ferromagnetic bcc Fe and black P (measured enthalpies usually start from red P or else from white P, which lies higher).", "The relaxed crystal is itself among the listed phases, one from the Materials Project, and the Materials Project or the COD lists a sample in its space group.", "The magnetic order is undecided, since the lowest states are too close to rank with confidence."]}, "run_times": {"relaxation_and_ground_state": ["The learned potential PET-OMat, first guess at the structure, which DFT may not use (21 atoms): 10 s on 4 vCPUs (AMD EPYC).", "r²SCAN single point, 8 runs (21 atoms, spin-polarised): from 2.2 min (250 k-points, light settings) to 5.7 min (275 k-points, light settings) on 16 vCPUs (AMD EPYC), summing to 31 min.", "r²SCAN single point, 2 runs (21 atoms, 275 k-points, spin-polarised, light settings): 5.7 to 12 min each on 32 vCPUs (AMD EPYC).", "r²SCAN relaxation, 9 runs (21 atoms, spin-polarised): from 2.4 min (176 k-points, 2 steps) to 56 min (250 k-points, 19 steps) on 16 vCPUs (AMD EPYC), summing to 2.2 h.", "r²SCAN single point, 83 runs: from 12 s (21 atoms, 275 k-points, light settings) to 7.1 min (21 atoms, 275 k-points, spin-polarised, light settings) on 16 vCPUs (AMD EPYC), summing to 2.3 h.", "r²SCAN single point, with its SCF unconverged (21 atoms, 275 k-points, spin-polarised, light settings): 10 min on 16 vCPUs (AMD EPYC).", "r²SCAN single point with band energies (21 atoms, 504 k-points, bands at 132 k-points, spin-polarised): 2.5 min on 16 vCPUs (AMD EPYC).", "r²SCAN single point with density of states (21 atoms, 128 k-points, 1,024-point k-mesh for the density of states, spin-polarised): 76 s on 16 vCPUs (AMD EPYC).", "r²SCAN+SOC single point with density of states (21 atoms, 128 k-points, 1,024-point k-mesh for the density of states): 3.5 min on 16 vCPUs (AMD EPYC).", "Together these used 95 vCPU-hours."]}}